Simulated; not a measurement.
{"material": "Mg(0001) on TiC(001) (rock salt structure)", "family": "metal films on conducting carbides and nitrides", "design": {"metal": "Mg(0001)", "substrate": "TiC(001)"}, "interface": "Mg(0001) on TiC(001) (rock salt structure)", "metal_structure": "hcp", "model": "A clean film on a clean face, at 0 K. It is strained to a common cell with at least six of its atoms to a layer, and never to a smaller one or a multiple of that, even where the two lattices match, so it usually meets the face at many different sites. The work of adhesion is the work to part them, or twice the metal's surface energy if that is less. The contact angle follows from it by the Young–Dupré equation.", "method": "r²SCAN+rVV10 with PAW at 450 eV, in the DFT code. The learned potential PET-MAD searched for the face's reconstruction and the film's placing, and DFT relaxed the lowest that it found, with the ceramic's lower half held and the film's outer layers rigid. There is no dipole correction. Each material's crystal and surface energy, and an insulator's band edges, were calculated once beforehand, and aren't among this design's timed runs.", "check_against_measurements": {"summary": "The work of adhesion was compared with published wetting, mostly read at second hand (Samsonov 1980, Xiao 1996, Nicholas 1998, Frage 2002, and others). Nearly all is of liquid drops, whose works were divided by 0.78, the median ratio of the liquids' measured tensions to the calculated surface energies. Only six pairs on these crystals were scored, too few for a verdict. Changes between Ag, Cu, Co and Ni on TiN were 0.89 J/m² off, against 1.68 for predicting none. The one change of substrate was 2.7 J/m² off, against a single doubtful angle for Co on ZrN, so the least change is supported only for a change of metal. On TiN and TiC, Ag, Cu, Co and Sn came out 0.5 to 1.2 J/m² too high. Pairs that reacted in the laboratory or were disputed were left out, though some are allowed here, such as Co on TiC. The angle was not scored, and the height is unchecked. Those six are all on the rock salt structure. Two that were found later, Cu on Mo₂C and Ag on Ti₂SnC, were missed by 0.1 and 0.2 J/m². The second was calculated to wet fully, so its value is just twice silver's surface energy. The other structures are unchecked, as are films of Sb, Bi and compounds.", "properties": {"work of adhesion": {"bar": "missed, with an error in a change of 1.30 J/m² where at most 0.45 was allowed, on 4 independent changes where 8 were needed", "least_change_taken_as_resolved": "1.5 J/m²"}}}, "caution": "Some of these results are doubtful; see the notes after them.", "work_of_adhesion_J_per_m2": 1.33, "work_to_part_J_per_m2": 1.72, "work_to_part_before_sides_relax_J_per_m2": 2.25, "work_to_part_by_PET_MAD_J_per_m2": 1.67, "contact_angle_degrees": 0, "metal_surface_energy_J_per_m2": 0.66, "ceramic_surface_energy_mean_of_both_faces_J_per_m2": 2.1, "first_layer_above_highest_ceramic_atom_angstrom": 2.02, "first_layer_to_nearest_ceramic_atom": {"Mg–C": {"least_angstrom": 2.19, "mean_angstrom": 2.28}, "Mg–Ti": {"least_angstrom": 2.8, "mean_angstrom": 2.98}}, "area_angstrom2": 102.7, "film_principal_strains": [0.0157, -0.0404], "angle_as_laid_between_film_shortest_in_plane_bond_and_face_shortest_repeat_degrees": 14.0, "k_mesh": [3, 3, 1], "structure_relaxed_by_PET_MAD": {"cell_angstrom": [[3.055, 9.166, 0.0], [-9.166, 6.111, 0.0], [0.0, 0.0, 27.555]], "elements": ["C", "C", "C", "C", "C", "C", "C", "C", "C", "C", "C", "Ti", "Ti", "Ti", "Ti", "Ti", "Ti", "Ti", "Ti", "Ti", "Ti", "Ti", "C", "C", "C", "C", "C", "C", "C", "C", "C", "C", "C", "Ti", "Ti", "Ti", "Ti", "Ti", "Ti", "Ti", "Ti", "Ti", "Ti", "Ti", "C", "C", "C", "C", "C", "C", "C", "C", "C", "C", "C", "Ti", "Ti", "Ti", "Ti", "Ti", "Ti", "Ti", "Ti", "Ti", "Ti", "Ti", "C", "C", "C", "C", "C", "C", "C", "C", "C", "C", "C", "Ti", "Ti", "Ti", "Ti", "Ti", "Ti", "Ti", "Ti", "Ti", "Ti", "Ti", "Mg", "Mg", "Mg", "Mg", "Mg", "Mg", "Mg", "Mg", "Mg", "Mg", "Mg", "Mg", "Mg", "Mg", "Mg", "Mg", "Mg", "Mg", "Mg", "Mg", "Mg", "Mg", "Mg", "Mg", "Mg", "Mg", "Mg", "Mg", "Mg", "Mg", "Mg", "Mg", "Mg", "Mg", "Mg", "Mg", "Mg", "Mg", "Mg", "Mg", "Mg", "Mg", "Mg", "Mg", "Mg", "Mg", "Mg", "Mg"], "positions_angstrom": [[-4.583, 7.637, 5.5], [-4.583, 10.692, 5.5], [-4.583, 13.748, 5.5], [-1.527, 4.582, 5.5], [-1.527, 7.637, 5.5], [-1.527, 10.692, 5.5], [-4.583, 4.582, 5.5], [-7.638, 7.637, 5.5], [-7.638, 10.692, 5.5], [1.528, 7.637, 5.5], [-1.527, 1.527, 5.5], [-6.11, 6.11, 5.599], [-6.11, 9.166, 5.599], [-6.11, 12.221, 5.599], [-3.055, 3.055, 5.599], [-3.055, 6.11, 5.599], [-3.055, 9.166, 5.599], [-3.055, 12.221, 5.599], [-9.166, 6.11, 5.599], [0.0, 3.055, 5.599], [0.0, 6.11, 5.599], [0.0, 9.166, 5.599], [-6.111, 6.111, 7.687], [-6.111, 9.166, 7.687], [-6.111, 12.221, 7.687], [-3.055, 3.055, 7.687], [-3.055, 6.111, 7.687], [-3.055, 9.166, 7.687], [-3.055, 12.221, 7.687], [0.0, 0.0, 7.687], [0.0, 3.055, 7.687], [0.0, 6.111, 7.687], [0.0, 9.166, 7.687], [-4.583, 7.638, 7.687], [-4.583, 10.694, 7.687], [-4.583, 13.749, 7.687], [-1.528, 4.583, 7.687], [-1.528, 7.638, 7.687], [-1.528, 10.694, 7.687], [-4.583, 4.583, 7.687], [-7.638, 7.638, 7.687], [1.528, 4.583, 7.687], [1.528, 7.638, 7.687], [-1.528, 1.528, 7.687], [-4.584, 7.633, 9.866], [-4.583, 10.699, 9.873], [-4.585, 13.741, 9.869], [-1.525, 4.589, 9.862], [-1.53, 7.63, 9.862], [-1.529, 10.694, 9.856], [-4.584, 4.583, 9.865], [-7.636, 7.637, 9.854], [1.532, 4.59, 9.861], [1.528, 7.628, 9.86], [-1.526, 1.527, 9.846], [-6.112, 6.112, 9.831], [-6.105, 9.169, 9.825], [-6.107, 12.223, 9.828], [-3.056, 3.058, 9.825], [-3.058, 6.113, 9.834], [-3.058, 9.169, 9.827], [-3.056, 12.222, 9.836], [0.003, 0.001, 9.823], [0.002, 3.058, 9.82], [0.001, 6.113, 9.828], [-0.002, 9.169, 9.82], [-6.128, 6.116, 12.073], [-6.109, 9.17, 12.038], [-6.111, 12.228, 12.231], [-3.041, 3.053, 12.038], [-3.067, 6.112, 12.144], [-3.055, 9.166, 12.035], [-3.038, 12.22, 12.113], [-0.01, 0.008, 12.024], [0.007, 3.057, 12.02], [-0.0, 6.115, 12.215], [-0.001, 9.169, 12.011], [-4.601, 7.644, 11.925], [-4.561, 10.688, 11.934], [-4.584, 13.761, 11.922], [-1.525, 4.572, 11.907], [-1.545, 7.655, 11.906], [-1.51, 10.688, 11.91], [-4.584, 4.582, 11.916], [-7.644, 7.646, 11.908], [-7.627, 10.674, 11.902], [1.519, 7.665, 11.9], [-1.52, 1.53, 11.895], [-7.278, 21.4, 14.292], [-5.914, 18.378, 14.223], [-2.981, 18.404, 14.255], [-9.956, 21.317, 14.344], [-8.756, 18.299, 14.222], [-6.408, 15.279, 14.214], [-3.569, 15.264, 14.283], [-11.516, 18.341, 14.302], [-9.276, 15.233, 14.207], [-7.705, 12.226, 14.249], [-2.001, 21.466, 14.392], [-9.15, 24.396, 14.249], [-8.496, 22.372, 16.865], [-6.513, 19.931, 16.828], [-4.494, 17.536, 16.806], [-2.386, 15.406, 16.988], [-9.576, 19.281, 16.882], [-7.522, 16.876, 16.702], [-5.45, 14.511, 16.891], [-3.471, 12.308, 17.024], [-10.558, 16.256, 16.758], [-5.443, 22.99, 16.782], [-3.48, 20.593, 16.918], [-1.415, 18.441, 16.906], [-6.774, 21.751, 19.492], [-4.737, 19.459, 19.492], [-2.7, 17.168, 19.492], [-9.829, 20.987, 19.492], [-7.792, 18.695, 19.492], [-5.755, 16.404, 19.492], [-3.718, 14.112, 19.492], [-10.848, 17.932, 19.492], [-8.811, 15.64, 19.492], [-6.774, 13.348, 19.492], [-1.682, 20.223, 19.492], [-8.811, 24.042, 19.492], [-8.471, 22.26, 22.055], [-6.434, 19.968, 22.055], [-4.397, 17.677, 22.055], [-2.361, 15.385, 22.055], [-9.49, 19.204, 22.055], [-7.453, 16.913, 22.055], [-5.416, 14.622, 22.055], [-3.379, 12.33, 22.055], [-10.508, 16.149, 22.055], [-5.416, 23.024, 22.055], [-3.379, 20.732, 22.055], [-1.342, 18.441, 22.055]]}, "structure_relaxed_by_DFT": {"cell_angstrom": [[3.055, 9.166, 0.0], [-9.166, 6.111, 0.0], [0.0, 0.0, 27.555]], "elements": ["C", "C", "C", "C", "C", "C", "C", "C", "C", "C", "C", "Ti", "Ti", "Ti", "Ti", "Ti", "Ti", "Ti", "Ti", "Ti", "Ti", "Ti", "C", "C", "C", "C", "C", "C", "C", "C", "C", "C", "C", "Ti", "Ti", "Ti", "Ti", "Ti", "Ti", "Ti", "Ti", "Ti", "Ti", "Ti", "C", "C", "C", "C", "C", "C", "C", "C", "C", "C", "C", "Ti", "Ti", "Ti", "Ti", "Ti", "Ti", "Ti", "Ti", "Ti", "Ti", "Ti", "C", "C", "C", "C", "C", "C", "C", "C", "C", "C", "C", "Ti", "Ti", "Ti", "Ti", "Ti", "Ti", "Ti", "Ti", "Ti", "Ti", "Ti", "Mg", "Mg", "Mg", "Mg", "Mg", "Mg", "Mg", "Mg", "Mg", "Mg", "Mg", "Mg", "Mg", "Mg", "Mg", "Mg", "Mg", "Mg", "Mg", "Mg", "Mg", "Mg", "Mg", "Mg", "Mg", "Mg", "Mg", "Mg", "Mg", "Mg", "Mg", "Mg", "Mg", "Mg", "Mg", "Mg", "Mg", "Mg", "Mg", "Mg", "Mg", "Mg", "Mg", "Mg", "Mg", "Mg", "Mg", "Mg"], "positions_angstrom": [[-4.583, 7.637, 5.5], [-4.583, 10.692, 5.5], [-4.583, 13.748, 5.5], [-1.527, 4.582, 5.5], [-1.527, 7.637, 5.5], [-1.527, 10.692, 5.5], [-4.583, 4.582, 5.5], [-7.638, 7.637, 5.5], [-7.638, 10.692, 5.5], [1.528, 7.637, 5.5], [-1.527, 1.527, 5.5], [-6.11, 6.11, 5.599], [-6.11, 9.166, 5.599], [-6.11, 12.221, 5.599], [-3.055, 3.055, 5.599], [-3.055, 6.11, 5.599], [-3.055, 9.166, 5.599], [-3.055, 12.221, 5.599], [-9.166, 6.11, 5.599], [0.0, 3.055, 5.599], [0.0, 6.11, 5.599], [0.0, 9.166, 5.599], [-6.111, 6.111, 7.687], [-6.111, 9.166, 7.687], [-6.111, 12.221, 7.687], [-3.055, 3.055, 7.687], [-3.055, 6.111, 7.687], [-3.055, 9.166, 7.687], [-3.055, 12.221, 7.687], [0.0, 0.0, 7.687], [0.0, 3.055, 7.687], [0.0, 6.111, 7.687], [0.0, 9.166, 7.687], [-4.583, 7.638, 7.687], [-4.583, 10.694, 7.687], [-4.583, 13.749, 7.687], [-1.528, 4.583, 7.687], [-1.528, 7.638, 7.687], [-1.528, 10.694, 7.687], [-4.583, 4.583, 7.687], [-7.638, 7.638, 7.687], [1.528, 4.583, 7.687], [1.528, 7.638, 7.687], [-1.528, 1.528, 7.687], [-4.584, 7.634, 9.861], [-4.582, 10.7, 9.868], [-4.585, 13.743, 9.865], [-1.525, 4.59, 9.858], [-1.53, 7.632, 9.858], [-1.528, 10.696, 9.853], [-4.584, 4.584, 9.862], [-7.636, 7.638, 9.85], [1.532, 4.592, 9.86], [1.526, 7.631, 9.86], [-1.527, 1.53, 9.842], [-6.109, 6.11, 9.813], [-6.106, 9.165, 9.811], [-6.109, 12.222, 9.8], [-3.058, 3.056, 9.81], [-3.056, 6.111, 9.808], [-3.058, 9.167, 9.811], [-3.058, 12.222, 9.814], [0.003, 0.0, 9.808], [0.0, 3.054, 9.806], [0.001, 6.112, 9.799], [-0.002, 9.169, 9.805], [-6.125, 6.113, 12.079], [-6.106, 9.166, 12.036], [-6.116, 12.226, 12.241], [-3.042, 3.051, 12.044], [-3.06, 6.107, 12.15], [-3.056, 9.164, 12.035], [-3.045, 12.217, 12.13], [-0.009, 0.009, 12.027], [0.01, 3.056, 12.022], [0.001, 6.113, 12.214], [-0.003, 9.17, 12.015], [-4.596, 7.641, 11.92], [-4.567, 10.682, 11.928], [-4.589, 13.76, 11.922], [-1.521, 4.571, 11.905], [-1.543, 7.654, 11.904], [-1.515, 10.686, 11.908], [-4.581, 4.578, 11.916], [-7.642, 7.644, 11.905], [-7.628, 10.673, 11.9], [1.516, 7.663, 11.904], [-1.522, 1.53, 11.895], [-7.261, 21.417, 14.279], [-5.909, 18.378, 14.21], [-2.979, 18.399, 14.24], [-9.943, 21.296, 14.334], [-8.734, 18.337, 14.213], [-6.394, 15.284, 14.202], [-3.56, 15.245, 14.27], [-11.498, 18.341, 14.301], [-9.259, 15.261, 14.199], [-7.689, 12.208, 14.245], [-1.99, 21.456, 14.382], [-9.147, 24.376, 14.234], [-8.517, 22.357, 16.858], [-6.524, 19.927, 16.822], [-4.495, 17.537, 16.798], [-2.398, 15.405, 16.984], [-9.595, 19.276, 16.882], [-7.533, 16.869, 16.698], [-5.45, 14.504, 16.885], [-3.479, 12.317, 17.019], [-10.582, 16.261, 16.755], [-5.45, 22.972, 16.777], [-3.477, 20.605, 16.918], [-1.427, 18.458, 16.9], [-6.774, 21.751, 19.417], [-4.738, 19.46, 19.417], [-2.701, 17.168, 19.417], [-9.83, 20.987, 19.417], [-7.793, 18.696, 19.417], [-5.756, 16.404, 19.417], [-3.719, 14.113, 19.417], [-10.848, 17.932, 19.417], [-8.811, 15.641, 19.417], [-6.774, 13.349, 19.417], [-1.682, 20.224, 19.417], [-8.811, 24.043, 19.417], [-8.472, 22.26, 21.98], [-6.435, 19.969, 21.98], [-4.398, 17.678, 21.98], [-2.361, 15.386, 21.98], [-9.49, 19.205, 21.98], [-7.453, 16.914, 21.98], [-5.417, 14.622, 21.98], [-3.38, 12.331, 21.98], [-10.509, 16.15, 21.98], [-5.417, 23.024, 21.98], [-3.38, 20.733, 21.98], [-1.343, 18.441, 21.98]]}, "work_of_adhesion_is_capped": "The calculated work to part is larger than the metal's own work of cohesion, so the work of adhesion is the latter. The work to part is the interface's, and a margin of under about 0.1 J/m² doesn't settle which would break first.", "notes_on_the_results": {"warnings": ["The first layer's atoms have moved sideways against one another by 0.9 Å in rms, so that layer has turned or rearranged under the rest of the film, and the results are for that structure. In PET-MAD this placing takes 1.67 J/m² to part, against a median of 1.67 for all 16.", "The ceramic's highest atom, from which the height is taken, is one C that stands 0.21 Å higher than the top of the bare face. It needn't have risen alone."]}, "run_times": ["search of a film's placings with PET-MAD (136 atoms): 64 s on 16 vCPUs (AMD EPYC).", "r²SCAN+rVV10 relaxation of a slab, 5 runs (48 to 136 atoms): 24 to 550 s each on 16 vCPUs (AMD EPYC, Intel Xeon)."]}